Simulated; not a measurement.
{"formula": "HoAgSe2", "space_group": "I4_1md", "property": "Raman spectrum", "method": {"name": "harmonic modes at Γ, from force constants, Born charges and Raman tensors by perturbation theory in r²SCAN, with Placzek's formula for a powder's areas at 532 nm and 300 K, off resonance", "program": "Our DFT code, with our own scripts for the modes, their symmetries and their areas", "known_error": "In our tests on 40 insulators, half of 110 measured Raman lines were met within 1.4%, and nine in ten within 7%; the line of largest area was the one that is measured strongest in 8 of 10 crystals (whose spectra we took from memory), and no efficiency was set against a measured one."}, "notes": ["Strongest means of largest area. Widths aren't calculated, and a narrow line may stand taller.", "A mode whose frequency is imaginary or zero has no Raman strength.", "Only a few kinds of bond are examined in naming a mode's motion, so it may also stretch others.", "A negative frequency is an imaginary one.", "Our tests of these vibrations against measurement had no crystal with a partly filled 4f shell in the core.", "Stability away from Γ wasn't calculated.", "The remaining notes are on the crystal's structure and ground state.", "A real form can lie above another if it is made at high pressure or temperature. DFT can also misrank two forms, as r²SCAN puts rutile above anatase, and hcp Co above bcc.", "Ho is calculated as trivalent, with its 4f electrons held in the core, so their moment and levels are left out. Its PAW file is pslibrary's, regenerated with an added f projector that was set by agreement with VASP.", "r²SCAN puts Cu's and Ag's filled d levels too high, so such a compound's gap is typically 0.6 to 1.1 eV too narrow, and can close."], "caution": "Some of these results are doubtful; see the notes after them.", "values": {"lines_allowed_by_symmetry": 14, "strongest_line_cm-1": 52, "strongest_line_percent_of_area": 30, "strongest_line_efficiency_1e-9_per_cm_per_sr": 560, "total_efficiency_1e-9_per_cm_per_sr": 1900, "lines": [{"frequency_cm-1": -19, "symmetry": "E", "area_percent_of_strongest": null, "kinetic_energy_and_motion": "Ag 79%"}, {"frequency_cm-1": 9, "symmetry": "E", "area_percent_of_strongest": null, "kinetic_energy_and_motion": "Ag 58%, Ho 25%, Se 17%"}, {"frequency_cm-1": 42, "symmetry": "B1", "area_percent_of_strongest": null, "kinetic_energy_and_motion": "Ag 96%"}, {"frequency_cm-1": 47, "symmetry": "A1", "area_percent_of_strongest": null, "kinetic_energy_and_motion": "Ag 74%"}, {"frequency_cm-1": 52, "symmetry": "E", "area_percent_of_strongest": 100, "kinetic_energy_and_motion": "Ho 86%"}, {"frequency_cm-1": 90, "symmetry": "B1", "area_percent_of_strongest": 20, "kinetic_energy_and_motion": "Ho 75%, Se 22%"}, {"frequency_cm-1": 92, "symmetry": "E", "area_percent_of_strongest": 91, "kinetic_energy_and_motion": "Se 78%; stretches Ag–Se"}, {"frequency_cm-1": 112, "symmetry": "E", "area_percent_of_strongest": 3, "kinetic_energy_and_motion": "Se 72%, Ag 23%; stretches Ag–Se"}, {"frequency_cm-1": 130, "symmetry": "A1", "area_percent_of_strongest": 10, "kinetic_energy_and_motion": "Se 55%, Ho 45%; stretches Ho–Se"}, {"frequency_cm-1": 142, "symmetry": "A1", "area_percent_of_strongest": 84, "kinetic_energy_and_motion": "Se 97%; stretches Ho–Se"}, {"frequency_cm-1": 146, "symmetry": "B1", "area_percent_of_strongest": 3, "kinetic_energy_and_motion": "Se 94%; stretches Ho–Se"}, {"frequency_cm-1": 162, "symmetry": "B1", "area_percent_of_strongest": 1, "kinetic_energy_and_motion": "Se 82%, Ho 17%; stretches Ho–Se"}, {"frequency_cm-1": 172, "symmetry": "E", "area_percent_of_strongest": 4, "kinetic_energy_and_motion": "Se 81%, Ho 18%; stretches Ho–Se"}, {"frequency_cm-1": 186, "symmetry": "E", "area_percent_of_strongest": 23, "kinetic_energy_and_motion": "Se 87%; stretches Ho–Se"}], "optical_modes_by_where_symmetry_allows_them": {"Raman": "4B1", "Raman and infrared": "3A1 + 7E"}, "mean_electronic_permittivity": 7.92}, "structure": {"cell": {"a": 5.634, "c": 12.289}, "sites": [["Ag", "4a", 0, 0, 0], ["Ho", "4a", 0, 0, 0.4646], ["Se", "4a", 0, 0, 0.2311], ["Se", "4a", 0, 0, 0.6946]], "relaxed_in": "r²SCAN", "starting_structure": "a calculated one from the Materials Project"}, "ground_state": {"method": "r²SCAN", "program": "our DFT code", "energy_above_hull_meV_per_atom": 35, "magnetic_order_without_4f_moments": "none"}, "notes_on_the_results": {"notes": ["Its lines under 50 cm⁻¹ aren't counted among the strongest, in the shares or in the efficiencies. They lie close to the laser's own line, and their areas go nearly as the inverse square of an unsure frequency. As calculated, and in percent of the strongest line above 50 cm⁻¹, those areas are 488 at 9, 21 at 42 and 170 at 47 cm⁻¹.", "The line at 92 cm⁻¹ is 91% as strong as the strongest, so a small error could make them change places.", "For the three strongest lines above 50 cm⁻¹, the sites with at least 15% of the kinetic energy are: Ho (86%) in the E line at 52 cm⁻¹; Se2 (76%) in the E line at 92 cm⁻¹; Se2 (60%) and Se1 (37%) in the A1 line at 142 cm⁻¹. An element's sites are numbered in the structure's order.", "With a least direct gap of only 2.11 eV in r²SCAN, the Raman strengths are rough, and in our test a gap of 1.2 eV gave ZnO the wrong strongest line. They grow fast as a gap narrows, so any error in the gap shows in them, and a laser of 2.33 eV that is near the real gap, or above it, gives other strengths, by resonance.", "The lowest frequency is too near zero to tell whether the crystal would distort, since for such a vibration a real one under 20 cm⁻¹ can't be told from an imaginary one.", "Polar modes are given at their transverse frequencies, with only the Raman area that is scattered within about 15 cm⁻¹ of those. Their longitudinal and oblique waves scatter at other frequencies, up to 216 cm⁻¹, and are left out of the lines, the total and the shares.", "The remaining notes are on the crystal's structure and ground state.", "The crystal lies 35 meV per atom above another structure of this formula, one built by analogy with a form of HoAgTe₂, in space group P-42_1m."]}, "run_times": {"this_property": ["Our DFT code, r²SCAN DFPT Γ-point phonons, permittivity and Born charges with their ground state (8 atoms, 75 k-points): 17 min on 4 vCPUs (Intel Xeon 6975P-C).", "Our DFT code, r²SCAN DFPT Γ-point phonons with their ground state (8 atoms, 288 k-points): 55 s on one H100 GPU.", "Our DFT code, r²SCAN DFPT Raman tensors and χ⁽²⁾ with their ground state (8 atoms, 4×4×4 k-mesh, 8×8×8 k-mesh for the field's response in a reduced basis): 38 min on 16 vCPUs (Intel Xeon).", "Together these used 11 vCPU-hours and 55 s of an H100."]}}